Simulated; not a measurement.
{"formula": "LaCuNb2O7Cl", "space_group": "P4/mmm", "property": "electric field gradients and quadrupole couplings", "method": {"name": "r²SCAN+U (U = 3 eV on Cu)", "program": "dft", "known_error": "In our tests on 74 crystals, none a known magnet or with a U, 83 quadrupole couplings lay typically 10% from the measured ones, but small ones can be far off, and in four salts with nearly degenerate d orbitals Fe's Mössbauer splittings were mostly 1.6 to 3 times too large."}, "notes": ["The gradients are for atoms at rest. Vzz is the tensor's principal value of largest size. A coupling is the size of eQVzz/h, for the isotope's tabulated quadrupole moment Q (Stone, IAEA, INDC(NDS)-0833, 2021). A site's number counts its element's sites in the structure's order.", "The gradients are those of the magnetic state, whose order, uneven filling of the orbitals or slight distortion can give a site a gradient or an asymmetry that the structure's symmetry forbids. Where it makes a site's atoms differ, the largest is given. An NQR line leaves out the hyperfine field of that order, which would split it.", "The remaining notes are on the crystal's structure and ground state.", "A real form can lie above another if it is made at high pressure or temperature. DFT can also misrank two forms, as r²SCAN puts rutile above anatase, and hcp Co above bcc.", "In our tests on ten oxides and oxychlorides of divalent Cu, the gap in r²SCAN with a U missed measured ones by 0.4 eV on average, and was from 1.0 too narrow to 0.4 too wide.", "r²SCAN+U can choose the wrong magnetic order, or give one to a crystal that really has none."], "caution": "The crystal's structure or ground state is in some doubt; see the notes after the results.", "structure": {"cell": {"a": 3.864, "c": 11.786}, "sites": [["La", "1a", 0, 0, 0], ["Cu", "1d", 0.5, 0.5, 0.5], ["Nb", "2h", 0.5, 0.5, 0.1934], ["O", "1c", 0.5, 0.5, 0], ["O", "2h", 0.5, 0.5, 0.3441], ["O", "4i", 0, 0.5, 0.1558], ["Cl", "1b", 0, 0, 0.5]], "relaxed_in": "r²SCAN+U (U = 3 eV on Cu)", "starting_structure": "a calculated one from the Materials Project"}, "values": {"sites": {"La": {"Vzz_1e21_V_per_m2": 3.7, "asymmetry": 0.0, "isotope": "139La", "quadrupole_coupling_size_MHz": 18.4, "highest_NQR_line_MHz": 3.95}, "Cu": {"Vzz_1e21_V_per_m2": 12.2, "asymmetry": 0.02, "Vzz_axis": "along c (towards a neighbouring O)", "isotope": "63Cu", "quadrupole_coupling_size_MHz": 64.7, "highest_NQR_line_MHz": 32.3}, "Nb": {"Vzz_1e21_V_per_m2": -2.47, "asymmetry": 0.0, "isotope": "93Nb", "quadrupole_coupling_size_MHz": 19.1, "highest_NQR_line_MHz": 3.19}, "O1": {"Vzz_1e21_V_per_m2": 1.55, "asymmetry": 0.0, "isotope": "17O", "quadrupole_coupling_size_MHz": 0.959, "highest_NQR_line_MHz": 0.288}, "O2": {"Vzz_1e21_V_per_m2": 2.54, "asymmetry": 0.0, "isotope": "17O", "quadrupole_coupling_size_MHz": 1.57, "highest_NQR_line_MHz": 0.471}, "O3": {"Vzz_1e21_V_per_m2": -2.92, "asymmetry": 0.72, "isotope": "17O", "quadrupole_coupling_size_MHz": 1.81, "highest_NQR_line_MHz": 0.502}, "Cl": {"Vzz_1e21_V_per_m2": -13.1, "asymmetry": 0.02, "isotope": "35Cl", "quadrupole_coupling_size_MHz": 25.9, "highest_NQR_line_MHz": 13.0}}}, "ground_state": {"method": "r²SCAN+U", "program": "dft", "energy_above_hull_meV_per_atom": 46, "magnetic_order": "antiferromagnetic"}, "notes_on_the_results": {"notes": ["By Löwdin's projections, Cu's d orbitals hold 9.25 electrons, and dxy + dx²−y² − (dxz + dyz)/2 − dz² is +0.70, with z along the axis of Vzz. These counts move charge from anions to cations, so they compare only between sites with like neighbours, and to about 0.03 electron. A positive imbalance makes Vzz more positive, but uneven p orbitals, which aren't counted, often outweigh it.", "The remaining notes are on the crystal's structure and ground state.", "Another structure of this formula, one from the Materials Project in space group Pbam, lies 15 meV per atom below the crystal.", "The electrons with a U may settle in several states, and this is the lowest that a search found in this cell."]}, "run_times": {"this_property": ["r²SCAN+U single point with electric field gradients (24 atoms, 128 k-points, spin-polarised): 28 s on 16 vCPUs (AMD EPYC).", "r²SCAN+U single point (24 atoms, 128 k-points, spin-polarised): 30 s on 16 vCPUs (AMD EPYC).", "Together these used 15 vCPU-minutes."]}}